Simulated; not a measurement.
{"formula": "Ba3Pd3Au2", "space_group": "Cmcm", "property": "Mössbauer parameters", "of": {"nucleus": "197Au"}, "method": {"name": "r²SCAN", "program": "dft", "known_error": "Those of linear gold(I) were 11 to 38% too small, and those of square-planar gold(III) up to 1.9 mm/s off, most of all where the measured one is near zero."}, "notes": ["Spin–orbit coupling is left out, which can move the gradients at and beside Au. In our tests it moved some heavy elements' by next to nothing, and Bi's in Bi₂Se₃ by over half.", "The line was fitted to shifts from −1.47 to +2.45 mm/s, so one outside that range may be further off."], "values": {"sites": {"Au": {"isomer_shift_mm_per_s": null, "quadrupole_splitting_mm_per_s": 3.34, "Vzz_1e21_V_per_m2": 31.5, "asymmetry": 0.12, "Vzz_axis": "at 88° to its shortest bond (to Pd)"}}}, "structure": {"cell": {"a": 4.681, "b": 11.611, "c": 16.776}, "sites": [["Ba", "4c", 0, 0.0856, 0.25], ["Ba", "8f", 0, 0.3672, 0.0886], ["Pd", "4c", 0, 0.7984, 0.25], ["Pd", "8f", 0, 0.0799, 0.0557], ["Au", "8f", 0, 0.3386, 0.6156]], "relaxed_in": "r²SCAN", "starting_structure": "a calculated one from the Alexandria database"}, "ground_state": {"method": "r²SCAN", "program": "dft", "energy_above_hull_meV_per_atom": 68, "magnetic_order": "none"}, "notes_on_the_results": {"notes": ["The parameters are for atoms at rest. Velocities are for the γ ray of 77.3 keV. The splitting has the sign of eQVzz, for the ground level's tabulated quadrupole moment Q of +547 mb (Stone, IAEA, INDC(NDS)-0833, 2021).", "At Au the isomer shift comes out as +6.12 mm/s.", "By Löwdin's projections in the DFT code, Au's d orbitals hold 9.71 electrons, and dxy + dx²−y² − (dxz + dyz)/2 − dz² is −0.01, with z along the axis of Vzz. These counts move charge from anions to cations, so they compare only between sites with like neighbours, and to about 0.03 electron. A positive imbalance makes Vzz more positive, but uneven p orbitals, which aren't counted, often outweigh it.", "The isomer shift is against a source in Pt, from the density at the nucleus by a straight line that is fitted to the measured shifts of 12 sites. It misses those by nearly a fifth of their range, so the shift isn't given as a value."]}, "run_times": {"this_property": ["r²SCAN single point with electric field gradients (16 atoms, 480 k-points): 3.4 min on 4 vCPUs (Intel Xeon).", "r²SCAN single point with electric field gradients on a coarser k-mesh as a check (16 atoms, 216 k-points): 1.7 min on 4 vCPUs (Intel Xeon).", "r²SCAN single point (16 atoms, 216 k-points): 52 s on 16 vCPUs (Intel Xeon).", "Together these used 34 vCPU-minutes."]}}